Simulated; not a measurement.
{"film": "amorphous In–Zn oxide (In:Zn = 2:1)", "defect": "one added H", "method": "Plane-wave PAW DFT in VASP 6.6.1, with the potentials In_d, Ga_d_GW, Zn, O and H, at 450 eV, in a periodic amorphous cell of about 72 metal atoms, made self-consistent at the one k-point (¼, ¼, ¼). Each run begins with a rough one in PBEsol, which in a charged cell gives a BRMIX warning, as it starts from neutral atoms. Every run is a single point at a structure that r²SCAN relaxed in our DFT code, in a cell that a learned potential had quenched. A defect's structure is a minimum from a search about one site. It needn't be the lowest there, nor its charge the stable one. The cell has one defect for about 100 O, and a uniform background cancels any charge. Its O are matched to the perfect film's by the least movement, which also names any vacant site, and a distance from the defect is from the nearest of that site and its H. r²SCAN and LAK are meta-GGAs, and HSE06 is a screened hybrid. A quadrupole coupling, as NMR sees it, is C_Q = eQV_zz/h, where V_zz is the largest principal value in size of the electric field gradient at the nucleus, with the atoms at rest and no spin. η is that tensor's asymmetry, from 0 to 1, and near 1 the sign of C_Q means little. Q is 2.85783 for ²H, −25.58 for ¹⁷O, 772 for ¹¹⁵In, 107 for ⁷¹Ga and 122 for ⁶⁷Zn, in mb (Pyykkö, Mol. Phys. 116, 1328, 2018), the last good to 8%. The cores are frozen, so their polarisation is left out. The atoms described are any H, any hydroxyl's O, the nearest metal to any H on metal and, where electrons are trapped, the nearby metal or pair of metals whose spheres gain most s electrons in r²SCAN. Beside an H, those must also match the metals that hold the electrons in our DFT code. If that leaves no O or no metal, the most changed one is added, which is that within 4 Å whose 1s level the defect moves most, up or down. In, Ga and Zn count as bonded to O within 2.65, 2.35 and 2.5 Å, and to H within 2.45, 2.2 and 2.25, and H to O within 1.3.", "film's_making": "The film is modelled by 8 cubic, periodic and stoichiometric cells of 168 atoms, with no surface and no hydrogen of their own. A learned potential cooled each from a melt, at 30 K/ps from 1,900 to 700 K, at no pressure. Most compositions were cooled more slowly, but those like this one then tend to crystallise. r²SCAN relaxed the cells to zero pressure, though a cube keeps a shear stress of about 1 GPa, and aged them: it put a vacancy (neutral, and +2) or a proton at each O, or a hydride beside each metal atom, relaxed, undid that and relaxed again, and kept any form that was over 0.04 eV lower with no O–O or metal–metal bond. A wider search can still find lower ones. A sputtered or ALD film isn't made so, and its structure may differ.", "known_errors": "Against PySCF's r²SCAN with all electrons in 11 small molecules, the gradients at In, Ga and Zn were on average 10 to 12% too small with the usual potentials, and 2 to 4% with semicore ones, which free the next s and p shells. With either they were about 4% too small at O, and 3% too large at H. In four cells of amorphous InGaZnO₄, semicore potentials raised In's by 10%, Ga's by 9% and Zn's by 4%. No value here is corrected for that. In five defects' cells with the usual potentials, a cutoff of 600 eV or four k-points moved an element's in r²SCAN by under 1% on average. No larger cell was tried, and no second code has repeated a film.", "lab_check": "Against seven measured couplings of Zn, Ga and O in crystalline oxides and hydroxides, r²SCAN's median miss was 20%, which misses our bar of 15%, LAK's 20% and HSE06's 18%. r²SCAN's were 20 to 26% too small at three Ga, 43% at the one Zn, and up to 17% too large at three O. With semicore potentials, which we tried afterwards, its median miss was 18%. We found none at In or H, or in a film.", "series": "Quadrupole couplings: added H atoms in amorphous In–Zn oxide (In:Zn = 2:1)", "cell": {"name": "cell 4, site 82", "atoms_with_no_defect": "In48 Zn24 O96", "side_Å": 13.02, "film's_density_g/cm³": 6.48}, "charge": "+1", "hydrogen_is": "a hydroxyl", "atoms_within_4_Å_of_the_defect_or_described_below,_by_their_numbers_in_this_cell,_xyz_in_Å": "H 168: 0.00 0.00 0.00; O 74: 0.98 0.12 -0.21; O 130: -1.58 -0.24 0.20; In 41: -1.07 -2.32 0.33; In 31: 1.53 2.21 0.15; O 82: -0.60 2.65 0.26; In 28: 1.47 -0.02 -2.40; O 83: -0.70 0.04 -2.76; In 18: -2.27 0.87 -1.52; O 129: 1.16 -2.74 -0.11; In 0: 2.76 -1.10 0.33; In 12: -2.16 1.49 1.49; O 162: -0.90 0.58 2.98; O 147: 2.24 -1.21 2.40; O 87: -0.24 -2.78 2.16; O 121: 2.42 1.83 -1.81; O 105: -1.84 -2.63 -1.53; O 99: 1.54 2.31 2.32; In 34: 0.26 -1.24 3.45; O 114: 3.55 0.96 0.63; O 75: 3.32 -0.85 -1.67; Zn 52: 2.46 0.66 2.94; O 149: 1.05 -2.21 -3.05", "nuclei": [{"nucleus": "²H of atom 168", "is": "a hydroxyl's H", "neighbours_(and_how_many_O_each_metal_has)": "nearest O at 1.012 and 1.61 Å; its O has In at 2.19 Å (6 O), In at 2.22 Å (6 O), In at 2.25 Å (6 O)", "C_Q_MHz": {"r²SCAN": 0.165, "LAK": 0.162, "HSE06": 0.165}, "η": {"r²SCAN": 0.06, "LAK": 0.06, "HSE06": 0.06}}, {"nucleus": "¹⁷O of atom 74", "is": "a hydroxyl's O", "neighbours_(and_how_many_O_each_metal_has)": "In at 2.19 Å (6 O), In at 2.22 Å (6 O), In at 2.25 Å (6 O); H at 1.012 Å", "from_the_defect_Å": 1.01, "in_the_perfect_film": "In at 2.17 Å (5 O), In at 2.18 Å (6 O), In at 2.20 Å (6 O), In at 2.26 Å (6 O)", "moved_from_there_Å": 0.23, "in_the_perfect_film_in_r²SCAN": {"C_Q_MHz": 1.58, "η": 0.97}, "C_Q_MHz": {"r²SCAN": -4.23, "LAK": -4.46, "HSE06": -4.27}, "η": {"r²SCAN": 0.26, "LAK": 0.23, "HSE06": 0.27}}, {"nucleus": "¹¹⁵In of atom 41", "is": "the most changed metal within 4 Å", "neighbours": "O at 2.04, 2.05, 2.15, 2.31 and 2.34 Å; nearest metal In at 3.32 Å", "from_the_defect_Å": 2.58, "in_the_perfect_film": "O at 2.08, 2.10, 2.12, 2.17 and 2.33 Å; nearest metal In at 3.38 Å", "moved_from_there_Å": 0.89, "in_the_perfect_film_in_r²SCAN": {"C_Q_MHz": 146, "η": 0.95}, "C_Q_MHz": {"r²SCAN": -398, "LAK": -396, "HSE06": -419}, "η": {"r²SCAN": 0.98, "LAK": 0.98, "HSE06": 0.99}}], "other_atoms_within_4_Å": {"columns": "the atom (and its neighbours), its distance from the defect in Å, C_Q in MHz in the perfect film in r²SCAN, the same here in r²SCAN, LAK and HSE06, and η here in r²SCAN", "rows": ["O 130 (In3) 1.61 4.46 -4.63 -4.35 -4.94 0.65", "In 31 (6 O) 2.69 -150 139 136 144 0.89", "O 82 (In2Zn2) 2.73 -2.21 -2.05 -1.93 -2.27 0.39", "In 28 (6 O) 2.82 134 107 -105 -114 1.00", "O 83 (In3Zn) 2.84 -3.28 -3.14 -2.95 -3.32 0.96", "In 18 (5 O, was 4 O) 2.87 -287 200 197 210 0.84", "O 129 (In4) 2.98 1.82 -1.27 -1.21 -1.30 0.43", "In 0 (6 O) 2.99 125 197 196 209 0.79", "In 12 (6 O) 3.02 -187 130 129 135 0.69", "O 162 (In4) 3.17 -1.93 -2.36 -2.18 -2.50 0.52", "O 147 (In3Zn) 3.50 -2.15 1.43 1.35 1.51 0.86", "O 87 (In4) 3.53 3.49 2.82 2.62 2.94 0.48", "O 121 (In4) 3.53 -1.46 1.18 1.10 1.26 0.40", "O 105 (In4, was In3) 3.56 4.49 3.37 3.16 3.55 0.49", "O 99 (In3Zn) 3.62 3.07 3.29 3.20 3.42 0.36", "In 34 (6 O) 3.67 -273 279 276 294 0.82", "O 114 (In4, was In4Zn) 3.73 -1.57 1.50 1.35 1.63 0.53", "O 75 (In4) 3.81 -2.56 2.39 2.20 2.52 0.95", "Zn 52 (4 O, was 5 O) 3.89 -18.6 -20.2 -20.5 -21.1 0.12", "O 149 (In4) 3.91 1.79 1.88 1.75 2.00 0.69"]}, "run_times": ["r²SCAN ground state, with core levels and field gradients, in VASP, 2 runs (168 to 169 atoms): 417 to 707 s each on 16 vCPUs (AMD EPYC).", "LAK ground state, with core levels and field gradients, in VASP (169 atoms): 772 s on 16 vCPUs (AMD EPYC).", "HSE06 ground state, with core levels and field gradients, in VASP (169 atoms): 1,929 s on 16 vCPUs (Intel Xeon)."]}